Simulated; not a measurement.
{"formula": "Sc2AgAu", "space_group": "Fm-3m", "property": "plasma frequency and Fermi velocity", "method": {"name": "r²SCAN", "program": "The DFT code and BoltzTraP2 26.3.1", "known_error": "In our tests on 28 metals, its plasma frequencies missed the measured ones by 13% in the median and were mostly too high, most of all in the magnets Fe and FeSn, at 1.7 and 2.6 times the measured."}, "notes": ["BoltzTraP2 interpolated the bands from 220 irreducible k-points. The sums over the Fermi surface are at 300 K, without spin–orbit coupling. The plasma frequency is Drude's, unscreened. All electrons are taken to have one mean free path λ, which isn't calculated. Correlations that make electrons heavier are left out."], "values": {"plasma_frequency_eV": 4.85, "rms_fermi_velocity_1e5_m_per_s": 5.35, "resistivity_times_mean_free_path_1e-16_ohm_m2": 11.5}, "structure": {"cell": {"a": 6.789}, "sites": [["Sc", "8c", 0.25, 0.25, 0.25], ["Ag", "4a", 0, 0, 0], ["Au", "4b", 0.5, 0.5, 0.5]], "relaxed_in": "r²SCAN", "starting_structure": "a calculated one from the Open Quantum Materials Database"}, "ground_state": {"method": "r²SCAN", "program": "dft", "energy_above_hull_meV_per_atom": 14, "magnetic_order": "none"}, "notes_on_the_results": {"notes": ["On their own k-mesh, these sums have 0.61 states per eV and atom at the Fermi level.", "The remaining notes are on the crystal's structure and ground state.", "The crystal's relaxation began in space group Pmmn with 8 atoms in the primitive cell, and ended within 0.03 Å of the higher symmetry of space group Fm-3m."]}, "run_times": {"this_property": ["r²SCAN single point with band energies, 5 runs (4 atoms, 8×8×8 k-mesh): from 7 s (bands at 45 k-points) to 18 s (bands at 320 k-points) on 4 vCPUs (Intel Xeon), summing to 62 s.", "BoltzTraP2, band interpolation and Boltzmann transport, 3 runs (4 atoms, 4 bands): from 6 s (45 irreducible k-points) to 8 s (220 irreducible k-points) on 4 vCPUs, summing to 22 s.", "Together these used 5.6 vCPU-minutes."]}}